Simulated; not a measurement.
{"formula": "MgNi2(PO4)2", "space_group": "C2/c", "property": "effective masses", "method": {"name": "r²SCAN+U without spin–orbit coupling or phonons, as the bare bands' conductivity masses, averaged over each edge's carriers at 300 K", "program": "The DFT code and BoltzTraP2 26.3.1"}, "notes": ["A carrier's mass is the harmonic mean over directions.", "The distance to the next band is the least at one k-point, among the states within 0.1 eV of the edge.", "The masses are averaged over magnetic domains.", "The moments are held in their order, which a real crystal may have lost at 300 K. Another order, even of nearly the same energy, can halve or double a heavy mass.", "Values are capped at 50 mₑ. A heavier mass is only rough, and the interpolation's noise can make it far too light.", "These masses can depend strongly on the U, and with the same U two codes differed by a quarter in one of our tests. Real carriers in such a crystal may hop as small polarons, which are left out.", "The remaining notes are on the crystal's structure and ground state.", "In our tests on oxides of divalent Mn or Ni, the gap in r²SCAN with a U was mostly too narrow, by up to 1.8 eV.", "r²SCAN+U can choose the wrong magnetic order, or give one to a crystal that really has none."], "caution": "Some of these results are doubtful; see the notes after them.", "structure": {"cell": {"a": 15.825, "b": 4.767, "c": 16.877, "beta": 117.7}, "sites": [["Mg", "8f", 0.1686, 0.1596, 0.1605], ["Ni", "4c", 0.25, 0.25, 0], ["Ni", "4e", 0, 0.099, 0.25], ["Ni", "8f", 0.0902, 0.1932, 0.4623], ["P", "8f", 0.0234, 0.3005, 0.6168], ["P", "8f", 0.218, 0.2168, 0.3677], ["O", "8f", 0.0398, 0.3775, 0.1204], ["O", "8f", 0.065, 0.1685, 0.7098], ["O", "8f", 0.0846, 0.2445, 0.9407], ["O", "8f", 0.0784, 0.1546, 0.5732], ["O", "8f", 0.1148, 0.2245, 0.3544], ["O", "8f", 0.2255, 0.3336, 0.2868], ["O", "8f", 0.2249, 0.0943, 0.5499], ["O", "8f", 0.2402, 0.4191, 0.1092]], "relaxed_in": "r²SCAN+U (U = 2.4 eV on Ni)", "starting_structure": "a calculated one from the Materials Project"}, "values": {"electron_mass_mₑ": "over 50", "electron_masses_by_direction_mₑ": {"along a": "over 50", "along b": "over 50", "normal to the ab plane": "over 50"}, "electron_density_of_states_mass_mₑ": 22, "effective_density_of_conduction_states_at_300_K_per_cm3": 2.6e+21, "distance_to_the_next_conduction_band_of_its_spin_eV": 0.0, "hole_mass_mₑ": 19, "hole_masses_by_direction_mₑ": {"along b": 12, "at 5° from a": 16, "at 5° from the normal to the ab plane": "over 50"}, "hole_density_of_states_mass_mₑ": 9.2, "effective_density_of_valence_states_at_300_K_per_cm3": 7e+20, "distance_to_the_next_valence_band_of_its_spin_eV": 0.0}, "ground_state": {"method": "r²SCAN+U", "program": "dft", "energy_above_hull_meV_per_atom": 37, "magnetic_order": "antiferromagnetic"}, "notes_on_the_results": {"notes": ["Electrons: 210 mₑ along a, 1700 along b and 16000 normal to the ab plane, with a harmonic mean of 560. Their density-of-states mass, with all bands and valleys, is 22.0 mₑ. At the edge's own wavevector, the next band of its spin lies 0.01 eV higher. Among the states within 0.1 eV of the edge, that vertical distance falls to zero.", "Holes: 11.6 mₑ along b, 16.5 at 5° from a and 78 at 5° from the normal to the ab plane, with a harmonic mean of 18.8. Their density-of-states mass, with all bands and valleys, is 9.23 mₑ. At the edge's own wavevector, the next band of its spin lies 0.07 eV lower. Among the states within 0.1 eV of the edge, that vertical distance falls to zero.", "The magnetic cell is twice as large as the crystal's primitive cell. That folds the bands, so the next band can be the same one, brought from another wavevector.", "The interpolation failed our checks on a uniform k-mesh of 60 points, so these masses are from one of 140, with any finer points near the band edges.", "The remaining notes are on the crystal's structure and ground state.", "The crystal's relaxation moved far from the starting structure."], "on_the_method": {"known_error": "We have no test on magnets or on bands as narrow as its electrons' and holes', whose masses depend strongly on the functional and the U, and whose real carriers often hop as small polarons."}}, "run_times": {"this_property": ["r²SCAN+U single point with band energies, 21 runs (104 atoms, 60 k-points, spin-polarised): from 4.1 min (bands at 71 k-points) to 28 min (bands at 108 k-points) on 16 vCPUs, summing to 3.4 h.", "BoltzTraP2, band interpolation and Boltzmann transport, 2 runs (104 atoms, 42 bands): 5 s (508 irreducible k-points) and 6 s (135 irreducible k-points) on 4 vCPUs.", "Together these used 55 vCPU-hours."]}}